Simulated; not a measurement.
{"film": "amorphous sp²-bonded BN", "guest": "La", "method": "Plane-wave PAW DFT in our DFT code, at Γ, in fixed periodic cells with one added atom of the guest. Many starts were proposed by a learned potential, and r²SCAN found every structure here, with a cutoff of 330 eV, coarse grids and a held total spin. Energies are single points at those structures, with a free spin and the program's search for lower electronic states, in r²SCAN, r²SCAN+rVV10 and PBEsol at 570 eV, and in HSE06 and DD-PBE0 at 510 eV. (The cutoffs are smooth, and the program's warnings quote their upper ends, 10% higher.) Another method may prefer another site, spin or path than r²SCAN's. DD-PBE0 is PBE0 with 1/ε∞ of exact exchange, here 0.27. A full shell with a wide gap was tested for a magnetic state only in r²SCAN. There is no spin–orbit coupling, and no thermal or zero-point term. A cell's highest filled and lowest empty Kohn–Sham levels are given where they lie at the guest, shifted for its images, which can put them outside the gap.", "cells": "The film is modelled by 5 periodic cells, with no surface, which were chosen from 12 for a low energy and a wide gap. Each was built from chosen groups, with no dangling bond, by Wooten, Winer and Weaire's bond switching on our own rough springs, at a chosen 2.1 g/cm³, so its chemistry is assumed, and a deposited film has more defects. The learned potential PET-MAD-S 1.6 then relaxed each, with or without a brief anneal, and kept whichever of 20 or more local disturbances lowered it, and r²SCAN+rVV10 relaxed it to zero stress. This record uses 3 of them.", "check_against_measurements": "We found no measured energy of solution or charge level to check these against. Ten ions' bonds in silica, two silicate glasses and As₂Se₃ were a mean of 3.7% from those in X-ray absorption, and mostly too long, which missed our mark of 3%. The measured ions have compensating charges nearby, which these lack, and six are in a glass of another composition.", "known_errors": "Cells scatter by a median 0.14 eV, and in 10 trials another seed's first search moved the stablest energy by a mean of 0.15 eV (each about 6% of a typical one), and at worst by 0.65 eV. In cells four times as large, 9 energies at charge +1 moved by a mean of 0.02 eV (about 1%), 16 at +2 by 0.10 eV (2%), and 10 at higher charges by 0.25 eV (5%), and at worst by 0.53 eV. About a tenth of charged sites have a potential that is centred away from the guest, and can be further off. VASP's r²SCAN, at the same structures, differed from 21 energies of solution by a mean of 0.04 eV (1.5%). A search twice as hard found a site over 0.1 eV lower for 16 of 81 charges, and ended that much higher for 3. Real films have rarer and deeper sites, and other defects, than a few small cells do, and their density may differ.", "film_alone": {"atoms_in_a_cell": {"B": 66, "N": 66}, "density_g_per_cm3": 2.14, "r²SCAN_permittivity_at_Γ_as_a_median_of_three_cells": {"static": 5.74, "optical": 3.69}, "gap_at_Γ_eV": {"r²SCAN": 2.53, "r²SCAN+rVV10": 2.5, "PBEsol": 1.99, "HSE06": 3.39, "DD-PBE0": 4.33}, "flaws_summed_over_these_cells": {"B with 4 bonds": 2}}, "definitions": "An energy of solution is that of moving one atom from its own crystal (fcc La, relaxed in each semilocal method on a dense mesh), or from the vacuum, to the lowest site found in a cell. Any electrons go to or from the middle of that method's gap. A real contact sets another Fermi level, and each eV higher adds the charge × 1 eV, so a negative energy needn't mean that the metal dissolves. A charge is the whole cell's, and needn't be the guest's oxidation state. Its images are corrected by Kumagai and Oba's scheme. Charges from 0 to +3 were tried. A learned potential relaxed over 100 starts in a cell, in its voids and its bonds, and at each charge r²SCAN relaxed the lowest few and some others. The guest replaces no atom, so a slow reaction with the film could end lower. A charge has values only if r²SCAN leaves no loose electron, hole or spin in the film in at least half of the cells, though the film's own bonds may take up or give a pair of electrons. A level under 0 or over the gap lies in a band. Two of the film's atoms count as bonded up to 0.33 Å over their covalent radii's sum, unless both are Si, Ge, B or P and they share two or more N, O or C neighbours. A bond is listed as broken or made only if their distance also changes by over 0.5 Å, and a metal's contacts with metals, Si or Ge aren't listed.", "stablest_charge_at_mid-gap": {"r²SCAN": "+1", "r²SCAN+rVV10": "+1", "PBEsol": "+1", "HSE06": "+1", "DD-PBE0": "+1"}, "its_mean_energy_of_solution_eV": {"from_its_crystal": {"r²SCAN": -3.19, "r²SCAN+rVV10": -3.45, "PBEsol": -3.13}, "from_the_free_atom": {"r²SCAN": -7.12, "r²SCAN+rVV10": -7.66, "PBEsol": -7.87, "HSE06": -7.13, "DD-PBE0": -7.17}}, "references'_moments_μB": {"the_free_atom": {"r²SCAN": 3.0, "r²SCAN+rVV10": 3.0, "PBEsol": 1.0, "HSE06": 1.0, "DD-PBE0": 1.0}}, "mean_charge_levels_over_the_valence_edge_eV": {"r²SCAN": {"+3/+1": 0.27}, "r²SCAN+rVV10": {"+3/+1": 0.27}, "PBEsol": {"+3/+1": 0.11}, "HSE06": {"+3/+1": 0.87}, "DD-PBE0": {"+3/+1": 1.36}}, "methods_agree_on": {"the_stablest_charge": true, "the_sign_from_its_crystal": true, "the_sign_from_the_free_atom": true}, "by_charge": {"+1": {"mean_from_its_crystal_eV": {"r²SCAN": -3.19, "r²SCAN+rVV10": -3.45, "PBEsol": -3.13}, "mean_from_the_free_atom_eV": {"r²SCAN": -7.12, "r²SCAN+rVV10": -7.66, "PBEsol": -7.87, "HSE06": -7.13, "DD-PBE0": -7.17}, "r²SCAN_lowest_sites": {"cell 1": {"from_its_crystal_eV": -3.74, "charge_correction_in_that_eV": 0.4, "film's_bonds_changed": {"broken": {"B–N": 4}, "made": {"B–N": 4}}, "neighbours_Å": "B 2.51, N 2.55, N 2.59, N 2.62, N 2.77, N 2.82, N 2.85, B 2.89", "guest's_Bader_charge_e": 1.88, "cell's_moment_μB": 0, "highest_filled_level": {"over_the_film's_valence_edge_eV": 0.37, "share_on_the_guest": 0.18}}, "cell 2": {"from_its_crystal_eV": -1.39, "charge_correction_in_that_eV": 0.49, "film's_bonds_changed": {"broken": {"B–N": 2}, "made": {"B–N": 2}}, "neighbours_Å": "N 2.29, N 2.37, N 2.65, N 2.67, N 2.80", "guest's_Bader_charge_e": 2.06, "cell's_moment_μB": 0, "atoms_within_3.6_Å_of_the_guest_xyz": "N 0.16 -0.10 -2.28; N 2.12 -0.50 -0.94; N 1.51 0.14 2.17; N -1.41 1.64 -1.57; N 0.29 -2.48 1.26; B 1.70 -0.13 -2.37; B -0.64 1.00 -2.67; B -0.34 -2.98 0.07; B -0.79 2.86 -1.00; B -0.54 -2.08 2.39; N -1.71 -2.72 -0.15; B 0.51 -0.01 3.25; B 3.04 -1.25 -0.31; B -2.85 1.32 -1.46; B 2.42 -1.03 2.29; B 2.44 1.29 2.16; B 0.42 -1.16 -3.35; B -2.50 -2.36 0.98; N 2.72 -2.00 1.20"}, "cell 3": {"from_its_crystal_eV": -4.44, "charge_correction_in_that_eV": 0.43, "film's_bonds_changed": {"broken": {"B–N": 6}, "made": {"B–N": 8, "B–B": 1}}, "neighbours_Å": "N 2.38, N 2.60, N 2.73, N 2.73, N 2.77, N 2.99, N 3.01", "guest's_Bader_charge_e": 2.12, "cell's_moment_μB": 0, "atoms_within_3.6_Å_of_the_guest_xyz": "N 0.98 2.16 0.20; N 0.47 -1.85 -1.77; N 0.86 -2.50 0.69; N 2.45 -0.51 -1.10; N -1.59 -2.27 0.09; B 0.78 2.55 -1.19; B 2.46 0.93 -1.40; N 1.35 1.60 -2.14; N -2.36 -0.46 1.81; B -0.54 -2.78 1.02; B 1.02 -2.79 -0.76; B 1.79 -1.27 -2.13; B -2.59 -1.70 1.04; B 1.23 3.12 1.27"}}}, "+3": {"mean_from_its_crystal_eV": {"r²SCAN+rVV10": -1.48, "PBEsol": -1.36}, "mean_from_the_free_atom_eV": {"r²SCAN": -5.13, "r²SCAN+rVV10": -5.7, "PBEsol": -6.1, "HSE06": -5.48, "DD-PBE0": -5.56}, "r²SCAN_lowest_sites": {"cell 1": {"from_its_crystal_eV": -1.74, "charge_correction_in_that_eV": 2.4, "film's_bonds_changed": {"broken": {"B–N": 2}, "made": {"B–N": 3}}, "neighbours_Å": "N 2.38, N 2.48, N 2.54, N 2.60, N 2.69, N 2.87, N 3.08, N 3.28", "guest's_Bader_charge_e": 2.08, "cell's_moment_μB": 0, "atoms_within_3.6_Å_of_the_guest_xyz": "N -0.33 0.92 -2.17; N -1.27 -1.47 -1.55; N -1.12 2.27 -0.23; N -0.99 -2.27 0.78; N 1.32 -1.42 -1.86; B -0.45 2.19 -1.59; N -1.85 -0.31 2.18; B -0.04 -1.96 -2.26; B -1.50 -2.55 -0.58; N -3.04 0.51 0.03; B -1.75 -1.78 1.90; B -2.57 1.95 -0.06; N 2.53 -1.12 1.75; B -2.14 -0.77 -2.48; B 2.08 -2.37 1.20; B -3.11 -0.08 1.34; B 2.14 -0.37 -2.67"}, "cell 2": {"from_its_crystal_eV": -0.15, "charge_correction_in_that_eV": 2.84, "film's_bonds_changed": {"broken": {"B–N": 1}, "made": {"B–N": 2}}, "neighbours_Å": "N 2.36, N 2.71, N 2.87, N 2.87, N 2.93, N 2.94, B 2.98, N 3.05, N 3.17", "guest's_Bader_charge_e": 2.05, "cell's_moment_μB": 0, "lowest_empty_level": {"over_the_film's_valence_edge_eV": 0.41, "share_on_the_guest": 0.55}}, "cell 3": {"charge_correction_in_that_eV": 2.66, "film's_bonds_changed": {"broken": {"B–N": 1}, "made": {"B–N": 2}}, "neighbours_Å": "N 2.31, N 2.56, N 2.63, N 2.78, B 2.97, N 3.00", "guest's_Bader_charge_e": 2.08, "cell's_moment_μB": 0, "atoms_within_3.6_Å_of_the_guest_xyz": "N 1.26 1.43 1.31; N 2.42 0.51 -0.64; N -1.03 1.36 2.00; N -0.52 2.54 -1.00; B 2.29 1.75 0.38; B 0.46 1.63 2.40; B -2.51 -1.39 0.77; N -1.15 0.80 -2.66; B 0.91 2.55 -1.36; B 2.17 0.73 -2.11; N -2.85 -0.06 1.26; N -1.56 -2.32 1.39; B -1.50 2.03 -1.97; N 1.17 1.69 -2.50; B -2.07 0.39 2.47; N -2.82 -1.78 -0.61; B -1.71 2.62 1.74"}}}}, "charges_with_no_value": {"0": "In r²SCAN much of the spin lies in the film, away from the guest, in most or all of the cells.", "+2": "In r²SCAN much of the spin lies in the film, away from the guest, in most or all of the cells."}, "doubts": ["Some of these results are doubtful; see the notes after them."], "notes_on_the_results": {"doubts": ["At charge +1 in cell 2, the film ends 2.75 eV lower in r²SCAN once the guest is taken out again, and that gain isn't counted.", "At charge +1 in cell 3, the film ends 1.29 eV lower in r²SCAN once the guest is taken out again, and that gain isn't counted.", "At charge +3 in cell 2, the film ends 2.75 eV lower in r²SCAN once the guest is taken out again, and that gain isn't counted.", "At charge +3 in cell 3, a site that was lower only by the film's own settling was passed over."]}, "run_times": ["the guest's starting places, by geometry alone, 3 runs: 21 to 22 s each on 4 vCPUs (AMD EPYC, Intel Xeon).", "relaxations with a learned potential, and not DFT, 24 runs (133 atoms): 4 to 36 s each on one shared H100.", "relaxations at each charge, in r²SCAN at the searches' cutoff, in our DFT code, 3 runs (133 atoms): 108 to 142 s each on one H200.", "single points in r²SCAN, then r²SCAN+rVV10, then PBEsol, with the search for lower states, in our DFT code, 9 runs (132 to 133 atoms): 33 to 246 s each on 8 vCPUs (AMD EPYC, AMD EPYC 9755, Intel Xeon).", "single points in HSE06, then DD-PBE0, with the search for lower states, in our DFT code, 3 runs (132 atoms): 12 to 15 s each on one H200.", "relaxations at each charge, in r²SCAN at the searches' cutoff, in our DFT code, 3 runs (133 atoms): 496 to 671 s each on 4 vCPUs (Intel Xeon).", "relaxations of the film with the guest taken out, in r²SCAN at the searches' cutoff, in our DFT code, 6 runs (132 atoms): 75 to 547 s each on 4 vCPUs (AMD EPYC, AMD EPYC 9755, Intel Xeon).", "single points in r²SCAN, with the search for lower states, in our DFT code, 6 runs (132 atoms): 46 to 110 s each on 8 vCPUs (AMD EPYC, AMD EPYC 9755, Intel Xeon).", "single points in HSE06, then DD-PBE0, with the search for lower states, in our DFT code, 4 runs (133 atoms): 15 to 27 s each on one H100.", "single points in HSE06, then DD-PBE0, with the search for lower states, in our DFT code, 2 runs (133 atoms): 310 to 379 s each on 16 vCPUs (AMD EPYC, Intel Xeon).", "the free atom in r²SCAN, in our DFT code (1 atoms): 119 s on 8 vCPUs (AMD EPYC).", "the free atom in r²SCAN+rVV10, in our DFT code (1 atoms): 150 s on 8 vCPUs (AMD EPYC).", "the free atom in PBEsol, in our DFT code (1 atoms): 238 s on 8 vCPUs (AMD EPYC).", "the free atom in HSE06, in our DFT code (1 atoms): 66 s on 8 vCPUs (AMD EPYC).", "the free atom in DD-PBE0, in our DFT code (1 atoms): 234 s on 8 vCPUs (Intel Xeon).", "the guest's own crystal, relaxed in r²SCAN, in our DFT code (1 atoms): 37 s on 8 vCPUs (AMD EPYC).", "the guest's own crystal, relaxed in r²SCAN+rVV10, in our DFT code (1 atoms): 22 s on 8 vCPUs (AMD EPYC).", "the guest's own crystal, relaxed in PBEsol, in our DFT code (1 atoms): 11 s on 8 vCPUs (AMD EPYC)."]}